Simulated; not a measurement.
{"formula": "Cu3VS4", "space_group": "P-43m", "property": "the optical frequencies, with the atoms that move in each", "method": {"name": "lattice dynamics at Γ, starting from the crystal as relaxed in PBE+U (U = 2.4 eV on V)", "program": "our DFT code", "run_in": "PBE+U", "as_run": ["Our DFT code calculated the vibrations at Γ by perturbation theory in PBE+U, for the relaxed crystal."], "in_general": "The harmonic frequencies at the zone centre of the primitive cell are calculated in the ground state's own method and magnetic order, for a metal or an insulator. They leave out the longitudinal shift, anharmonicity and the rest of the zone, so they can't show that a crystal is stable. Against 15 or more crystals' measurements, r²SCAN's and HSE06's highest frequency was typically 2 or 3% off, more if soft. Our DFT code gives the force constants, or VASP the forces on displaced atoms, from which our own scripts take them. The scripts impose the crystal's symmetry and the acoustic sum rule, and find the modes."}, "notes": ["Our DFT code calculated the vibrations at Γ by perturbation theory in PBE+U, for the relaxed crystal."], "structure": {"cell": {"a": 5.445}, "sites": [["Cu", "3c", 0, 0.5, 0.5], ["V", "1b", 0.5, 0.5, 0.5], ["S", "4e", 0.265, 0.265, 0.265]], "relaxed_in": "PBE+U (U = 2.4 eV on V)", "starting_structure": "a measured one from the Crystallography Open Database"}, "values": {"lowest_optical_vibration_at_Γ_in_cm⁻¹": 89, "highest_vibration_at_Γ_without_the_longitudinal_shift_in_cm⁻¹": 436}, "notes_on_the_results": {"notes": ["Optical vibrations at Γ in cm⁻¹, each with the element that has the largest share of its kinetic energy: 89 (×3, 86% Cu), 150 (×3, 90% Cu), 202 (×3, 42% Cu), 252 (×3, 86% S), 277 (×3, 83% S), 295 (×2, 100% S), 384 (100% S), 436 (×3, 50% V). In a polar crystal these are the transverse frequencies.", "Each element's frequency in cm⁻¹, if one of its atoms moved in every primitive cell, all in step, with the other atoms held, as a root mean square over sites and directions: Cu 151, V 330 and S 288. The root mean square of all the frequencies at Γ, with the three acoustic ones as zero, is 252 cm⁻¹."]}, "run_times": {"this_calculation": ["Our DFT code, PBE+U DFPT Γ-point phonons with their ground state (8 atoms, 128 k-points): 85 s on 4 vCPUs (AMD EPYC)."]}}